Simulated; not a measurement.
{"formula": "CaRu(BO3)2", "space_group": "R-3", "property": "band gap", "method": {"name": "HSE06, without phonons or spin–orbit coupling", "program": "dft", "known_error": "In our one test on a magnet of a 4d or 5d metal HSE06's gap was about 2 eV wider than the measured one, and in 44 magnetic insulators of 3d metals it missed by 0.7 eV on average."}, "notes": ["Whether the gap is direct is judged in the zone of the magnetic cell, which is twice as large as the crystal's primitive cell and folds its bands.", "The remaining notes are on the crystal's structure and ground state.", "r²SCAN can choose the wrong magnetic order, or give one to a crystal that really has none."], "caution": "Some of these results are doubtful; see the notes after them.", "values": {"band_gap_eV": 2.13, "gap_type": "indirect", "least_direct_gap_eV": 2.18}, "structure": {"cell": {"a": 4.806, "c": 15.881}, "sites": [["Ca", "3a", 0, 0, 0], ["Ru", "3b", 0, 0, 0.5], ["B", "6c", 0, 0, 0.2369], ["O", "18f", 0.0333, 0.3013, 0.2403]], "relaxed_in": "r²SCAN", "starting_structure": "a calculated one from the Open Quantum Materials Database"}, "ground_state": {"method": "r²SCAN", "program": "dft", "energy_above_hull_meV_per_atom": 69, "band_gap_eV": 0.53, "magnetic_order": "antiferromagnetic"}, "notes_on_the_results": {"notes": ["HSE06 can hold up moments and open a false gap in a compound of a 4d or 5d metal that is really a metal, as many ruthenates and molybdates are.", "The remaining notes are on the crystal's structure and ground state.", "In its magnetic order, a distortion strains the crystal by up to 1.1% and shifts atoms by up to 0.02 Å, which is averaged out in the structure that is given.", "The ground state leaves out spin–orbit coupling, which is strong on Ru, and can change or remove the moments, and with them the order and any gap."]}, "run_times": {"this_property": ["HSE06 single point with band energies (20 atoms, 45 k-points, bands at 7 k-points, spin-polarised): 66 s on 16 vCPUs (AMD EPYC)."]}}